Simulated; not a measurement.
{"material": "amorphous SiO₂/largely crystalline HfO₂ with an oxide layer of 50% Al and 50% Be, at 3.6×10¹⁴ cations/cm²", "family": "thinner and thicker dipole layers between amorphous silica and largely crystalline hafnia", "design": {"dopant": "Be", "codopant": "Al", "share": 50, "cations": 4}, "added_cations_1e14_per_cm2": {"Al": 1.81, "Be": 1.81}, "method": "Learned potentials made this structure. NEP89 quenched the two films, and PET-MAD relaxed them, and then, with every mass set to 25 u, melted the middle of the stack at 5000 K, held it at 3200 K for 4.5 ps, cooled it to 1400 K in 9 ps and then to 100 K, and relaxed it. r²SCAN at 500 eV (PAW, Γ point, dipole correction) then relaxed it for up to 12 steps, towards 0.12 eV/Å. Atoms tagged 0 stayed where the potentials put them, and those tagged 2 moved as one body. The undoped stacks' and crystalline oxides' values were calculated beforehand in the DFT code, with the same PAW files. A threshold shift is the vacuum step of a blank, which is the same stack with a layer of HfO₂, less this stack's. The blank's layer has as many cations as this one. What HSE06 adds to the blank is taken from a blank with eight. No cell was tested for whether bonds still join the silica to the hafnia.", "check_against_measurements": "At this dose the method failed its check. With La, Al and Y, mean shifts from the blank were 0.165 V off, where predicting no shift gives 0.166, though the three came out in the measured order. From the stack with no layer, which wasn't the check's zero, they were 0.05 V off. The measured values were interpolated or scaled from other doses, and the other elements and quantities are unchecked at this one. Measured with Al alone, in other stacks: +40 mV for each 10¹⁴/cm² (Suarez-Segovia et al., IEEE Electron Device Letters), and +0.12 V for 0.56 nm of its oxide (Zheng et al., IEEE Transactions on Electron Devices, 2022). No measured shift was compared for Be.", "limits": "There is no silicon channel, gate metal or fixed charge, and the layer was put at the interface by hand. The potentials have no explicit long-range electrostatics. PET-MAD's energies favour large dipoles more than r²SCAN's do, so it probably exaggerates differences between layers. The slab's free faces can set its gap. The melt's height is fixed by an assumed volume for each oxide, which the added thickness mostly repeats.", "note": "This is one small glass. Its step scatters from glass to glass by 0.6 to 1.2 V, depending on the layer, so only the mean of many is a prediction. A state's shares are as the DFT code divides it among the atoms, and another division would give other shares.", "zero_of_the_shifts": "The blank only adds HfO₂ to HfO₂, which should shift nothing, yet its vacuum step lies 0.21 ± 0.05 V from that of the stack with no layer, for an unknown cause. So the zero of these shifts is unsure by about that much, and those from the blank were mostly more negative than the measured ones.", "threshold_shift_of_all_cells_V": {"mean": 0.135, "standard_error": 0.071, "cells": 126, "mean_from_the_stack_with_no_layer": 0.341}, "r2SCAN": {"vacuum_step_hafnia_less_silica_eV": -1.732, "slab_gap_eV": 4.169, "highest_filled_state_shares": {"Si": 0.01, "O": 0.95, "Hf": 0.04, "Al": 0.0, "Be": 0.0}, "lowest_empty_state_shares": {"Si": 0.0, "O": 0.4, "Hf": 0.6, "Al": 0.0, "Be": 0.0}, "threshold_shift_V": -0.207, "largest_force_left_eV_per_angstrom": 0.066, "dopants": {"Al": {"effective_coordination_number": 3.75, "oxygen_bond_angstrom": 1.755, "share_of_its_oxygens_on_Si": 0.62, "share_of_its_oxygens_on_Hf": 0.38}, "Be": {"effective_coordination_number": 3.47, "oxygen_bond_angstrom": 1.605, "share_of_its_oxygens_on_Si": 0.2, "share_of_its_oxygens_on_Hf": 0.6}}, "Si_O_Si_bridges": 40, "oxygens_on_one_Si": 16, "O_O_bonds": 0}, "structure_from_the_learned_potentials": {"cell_angstrom": [10.5, 10.5, 27.0], "elements": "Si O O Si O O O O O O O O O O Si O O O O Si O Si O Si O O O Si O O Si O Si Si O O O O O Si O O Si Si Si Si Si O O O O O O Si Si O O O Si Si Si Si O O O O O O Si Si O O O O O Hf O O Hf Hf O O O Hf Hf O Hf O Hf O O Hf O O O O O O O O O O Hf Hf O Hf O Hf Hf Hf O O Hf O O O O O O O O Hf O O O O O O Hf O O Hf O Hf Hf O Hf O Hf Hf Hf O O O Al O O O Be Al O Be O", "tags": "011000001100101101111111010100100110011011101011111001101100001100000110122221121212221222111222221221211121111121112211121121211222111122212122111111111", "positions_angstrom": [[5.218, 5.362, 7.831], [0.96, 7.972, 9.621], [7.72, 3.706, 8.875], [4.324, 3.213, 5.942], [1.137, 1.319, 5.758], [6.629, 0.207, 5.96], [0.399, 10.289, 7.912], [4.559, 6.758, 7.272], [2.094, 3.818, 13.031], [9.753, 3.558, 14.583], [2.836, 3.386, 5.3], [2.194, 7.564, 6.488], [10.297, 8.552, 12.495], [7.838, 1.337, 8.077], [1.387, 3.888, 8.901], [1.79, 5.496, 8.762], [4.456, 1.588, 6.07], [9.348, 9.342, 9.889], [5.594, 6.494, 11.749], [7.856, 1.129, 11.992], [5.344, 5.594, 9.411], [4.623, 9.586, 9.214], [10.353, 3.466, 11.988], [5.044, 1.342, 11.063], [0.028, 6.51, 5.339], [8.6, 10.221, 12.286], [10.154, 7.907, 7.493], [1.742, 6.602, 10.006], [5.563, 3.87, 5.066], [4.366, 4.037, 7.364], [10.036, 2.587, 13.313], [4.326, 9.26, 6.119], [7.028, 4.199, 5.767], [8.994, 4.714, 8.88], [7.898, 7.865, 11.502], [3.38, 8.829, 8.484], [7.637, 2.713, 5.976], [5.478, 8.279, 9.733], [4.901, 7.744, 14.244], [1.472, 2.885, 6.036], [1.13, 5.743, 11.278], [4.792, 0.843, 14.255], [5.221, 2.232, 15.027], [0.607, 7.782, 6.169], [1.289, 4.156, 11.652], [0.201, 0.11, 6.29], [9.103, 8.862, 11.445], [5.811, 2.171, 9.863], [8.516, 2.011, 13.159], [3.878, 2.043, 11.904], [5.842, 1.921, 16.461], [1.792, 2.91, 7.628], [9.182, 0.542, 5.979], [4.884, 6.871, 10.327], [7.365, 2.223, 9.334], [9.522, 5.233, 7.389], [4.325, 0.002, 10.484], [2.009, 3.444, 10.351], [10.381, 8.952, 8.725], [7.81, 1.194, 6.476], [5.103, 0.162, 6.512], [3.623, 8.076, 7.058], [10.299, 3.795, 9.215], [8.284, 1.722, 10.567], [5.194, 0.178, 8.12], [0.514, 9.245, 5.455], [6.644, 5.122, 7.063], [0.252, 3.848, 5.563], [9.777, 5.136, 5.802], [0.322, 8.548, 17.065], [8.55, 5.742, 10.038], [8.309, 4.967, 5.08], [8.849, 10.48, 15.984], [5.531, 8.562, 20.11], [5.532, 5.844, 19.925], [2.034, 7.098, 21.507], [2.033, 5.844, 19.925], [0.638, 1.415, 13.61], [8.702, 6.111, 17.897], [5.529, 1.842, 21.498], [2.875, 10.021, 13.282], [3.779, 0.55, 21.863], [1.769, 4.644, 15.919], [7.28, 9.68, 20.396], [0.281, 4.435, 20.413], [2.028, 3.318, 20.117], [2.795, 1.441, 13.433], [7.278, 2.99, 21.933], [9.028, 1.843, 21.501], [9.031, 3.321, 20.12], [0.531, 8.864, 15.503], [4.074, 9.522, 14.799], [5.607, 9.626, 16.263], [7.28, 8.244, 21.929], [2.024, 0.594, 19.912], [9.035, 5.849, 19.931], [9.028, 0.596, 19.912], [2.033, 8.565, 20.109], [8.689, 2.673, 17.15], [0.278, 2.989, 21.934], [5.529, 0.592, 19.911], [7.236, 4.753, 18.313], [3.781, 4.432, 20.405], [10.342, 3.637, 16.539], [8.945, 5.241, 16.168], [5.54, 5.747, 17.702], [3.782, 8.246, 21.928], [2.258, 5.73, 17.606], [7.591, 4.541, 14.685], [9.718, 9.494, 14.189], [9.306, 7.98, 17.294], [6.262, 3.154, 14.246], [5.532, 7.096, 21.508], [3.655, 2.848, 14.893], [6.097, 5.539, 15.72], [2.761, 10.457, 15.966], [7.278, 0.548, 21.868], [3.784, 5.801, 21.88], [3.278, 6.931, 10.486], [3.743, 1.856, 17.979], [1.366, 7.471, 17.576], [3.782, 9.681, 20.392], [3.92, 6.577, 16.63], [7.361, 10.244, 18.172], [7.282, 5.801, 21.886], [0.347, 9.869, 18.098], [9.032, 8.567, 20.118], [0.223, 4.866, 18.161], [5.3, 0.554, 17.811], [5.531, 3.317, 20.114], [0.289, 5.802, 21.889], [2.027, 1.842, 21.5], [7.786, 5.338, 12.983], [2.266, 0.691, 17.736], [7.469, 8.898, 16.448], [6.953, 7.277, 17.66], [0.283, 9.683, 20.394], [0.276, 0.548, 21.869], [9.034, 7.1, 21.514], [9.167, 0.909, 17.709], [7.28, 4.435, 20.41], [3.855, 4.719, 18.331], [3.779, 2.99, 21.929], [0.286, 8.246, 21.927], [2.868, 4.402, 14.498], [0.588, 1.869, 17.284], [3.759, 9.801, 18.344], [4.011, 5.585, 14.012], [4.698, 6.414, 15.223], [7.608, 6.195, 11.49], [8.205, 8.394, 14.673], [4.798, 6.629, 13.148], [6.275, 0.912, 12.049]]}, "structure_after_r2SCAN": {"cell_angstrom": [10.5, 10.5, 27.0], "elements": "Si O O Si O O O O O O O O O O Si O O O O Si O Si O Si O O O Si O O Si O Si Si O O O O O Si O O Si Si Si Si Si O O O O O O Si Si O O O Si Si Si Si O O O O O O Si Si O O O O O Hf O O Hf Hf O O O Hf Hf O Hf O Hf O O Hf O O O O O O O O O O Hf Hf O Hf O Hf Hf Hf O O Hf O O O O O O O O Hf O O O O O O Hf O O Hf O Hf Hf O Hf O Hf Hf Hf O O O Al O O O Be Al O Be O", "tags": "011000001100101101111111010100100110011011101011111001101100001100000110122221121212221222111222221221211121111121112211121121211222111122212122111111111", "positions_angstrom": [[5.218, 5.362, 7.831], [1.001, 7.982, 9.599], [7.803, 3.751, 8.876], [4.324, 3.213, 5.942], [1.137, 1.319, 5.758], [6.629, 0.207, 5.96], [0.399, 10.289, 7.912], [4.559, 6.758, 7.272], [2.386, 3.988, 13.013], [10.092, 3.723, 14.521], [2.836, 3.386, 5.3], [2.194, 7.564, 6.488], [10.675, 8.806, 12.392], [7.838, 1.337, 8.077], [1.478, 3.94, 8.89], [1.898, 5.545, 8.734], [4.456, 1.588, 6.07], [9.401, 9.4, 9.891], [5.842, 6.639, 11.646], [8.061, 1.243, 11.977], [5.376, 5.574, 9.406], [4.647, 9.589, 9.202], [10.654, 3.444, 11.963], [5.202, 1.327, 11.082], [0.028, 6.51, 5.339], [8.911, 10.405, 12.254], [10.154, 7.907, 7.493], [1.851, 6.65, 9.981], [5.563, 3.87, 5.066], [4.366, 4.037, 7.364], [10.266, 2.662, 13.307], [4.326, 9.26, 6.119], [7.028, 4.199, 5.767], [9.067, 4.765, 8.892], [8.16, 8.004, 11.653], [3.38, 8.829, 8.484], [7.637, 2.713, 5.976], [5.565, 8.289, 9.614], [5.399, 8.057, 14.113], [1.472, 2.885, 6.036], [1.278, 5.789, 11.266], [5.245, 1.102, 14.228], [5.66, 2.566, 14.85], [0.607, 7.782, 6.169], [1.542, 4.217, 11.633], [0.201, 0.11, 6.29], [9.346, 9.004, 11.486], [5.91, 2.18, 9.868], [8.736, 2.133, 13.156], [4.083, 2.061, 11.965], [6.427, 2.376, 16.246], [1.792, 2.91, 7.628], [9.182, 0.542, 5.979], [4.995, 6.903, 10.264], [7.452, 2.267, 9.327], [9.522, 5.233, 7.389], [4.466, -0.018, 10.519], [2.197, 3.51, 10.303], [10.381, 8.952, 8.725], [7.81, 1.194, 6.476], [5.103, 0.162, 6.512], [3.623, 8.076, 7.058], [10.4, 3.9, 9.264], [8.43, 1.853, 10.547], [5.194, 0.178, 8.12], [0.514, 9.245, 5.455], [6.644, 5.122, 7.063], [0.252, 3.848, 5.563], [9.777, 5.136, 5.802], [0.924, 9.054, 16.949], [8.617, 5.864, 9.979], [8.309, 4.967, 5.08], [9.475, 10.962, 15.875], [6.131, 9.146, 19.962], [6.132, 6.427, 19.778], [2.634, 7.681, 21.359], [2.633, 6.428, 19.778], [0.832, 1.438, 13.64], [9.299, 6.597, 17.717], [6.129, 2.426, 21.351], [3.333, 10.147, 13.343], [4.379, 1.133, 21.716], [2.277, 5.065, 15.796], [7.88, 10.263, 20.248], [0.881, 5.018, 20.265], [2.628, 3.901, 19.969], [3.114, 1.537, 13.61], [7.877, 3.573, 21.785], [9.628, 2.426, 21.353], [9.63, 3.904, 19.972], [1.134, 9.288, 15.376], [4.592, 9.772, 14.845], [6.174, 10.064, 16.187], [7.88, 8.827, 21.781], [2.624, 1.177, 19.764], [9.635, 6.432, 19.784], [9.627, 1.179, 19.764], [2.633, 9.148, 19.961], [9.236, 3.18, 17.096], [0.878, 3.572, 21.787], [6.129, 1.175, 19.763], [7.807, 5.29, 18.174], [4.38, 5.016, 20.258], [10.861, 4.142, 16.387], [9.466, 5.686, 15.985], [6.113, 6.28, 17.565], [4.382, 8.829, 21.78], [2.808, 6.223, 17.45], [8.002, 4.783, 14.624], [10.321, 9.905, 14.048], [9.912, 8.484, 17.203], [6.603, 3.52, 13.991], [6.131, 7.679, 21.36], [4.093, 3.155, 14.815], [6.535, 5.859, 15.616], [3.219, 11.095, 15.751], [7.877, 1.131, 21.72], [4.384, 6.384, 21.732], [3.395, 6.986, 10.475], [4.371, 2.41, 17.827], [1.978, 7.987, 17.469], [4.382, 10.264, 20.244], [4.454, 7.133, 16.485], [7.951, 10.786, 18.055], [7.882, 6.384, 21.738], [0.972, 10.395, 17.949], [9.632, 9.15, 19.97], [0.768, 5.407, 18.005], [5.913, 1.083, 17.668], [6.131, 3.9, 19.966], [0.889, 6.385, 21.741], [2.627, 2.426, 21.352], [8.14, 5.558, 12.94], [2.86, 1.293, 17.59], [8.078, 9.414, 16.338], [7.544, 7.76, 17.46], [0.882, 10.266, 20.246], [0.876, 1.131, 21.721], [9.634, 7.683, 21.366], [9.77, 1.418, 17.577], [7.88, 5.018, 20.263], [4.422, 5.266, 18.186], [4.378, 3.573, 21.781], [0.886, 8.829, 21.78], [3.299, 4.676, 14.353], [1.163, 2.42, 17.153], [4.333, 10.367, 18.16], [4.403, 5.917, 13.935], [5.177, 6.747, 15.1], [7.789, 6.37, 11.45], [8.755, 8.866, 14.606], [5.171, 6.935, 13.051], [6.496, 0.912, 12.007]]}, "run_times": ["melt and quench of 2 cells with the learned potential PET-MAD, 64 runs (153 atoms): 2,022 to 5,559 s each on 4 vCPUs (AMD EPYC, Intel Xeon).", "r²SCAN relaxation, 128 runs (153 atoms): 87 to 717 s each on 16 vCPUs (AMD EPYC, Intel Xeon).", "HSE06 single point, 4 runs (153 atoms): 352 to 826 s each on 16 vCPUs (AMD EPYC, Intel Xeon)."]}